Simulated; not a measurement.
{"material": "amorphous Ge₄₀Te₃₆Se₂₄", "nominal_atomic_percent": {"Ge": 40.0, "Se": 24.0, "Te": 36.0}, "how_its_cells_were_made": "A learned potential (a NEP) cooled 6 melts of about 100 atoms (starting temperature 1200 K) at 0.7 K/ps, under 0.3 GPa, and another, PET-MAD, annealed them. VASP, in r²SCAN+rVV10 without spin, then relaxed each glass's atoms and volume at 0 K. The melts were cooled under a load, which was chosen to bring six trial glasses near their measured densities. So fast a quench leaves more disorder than a real glass has, and the composition may really crystallise or unmix.", "cell": "Number 5 of 6. One cell's values scatter about the glass's.", "atoms_in_the_cell": {"Ge": 40, "Se": 24, "Te": 36}, "structure": {"method": "A learned potential's quench, last relaxed in r²SCAN+rVV10 by our DFT code.", "cubic_cell_side_angstrom": 14.592, "positions_angstrom": {"Ge": [[14.3, 4.94, 11.69], [9.83, 7.28, 6.1], [3.34, 3.01, 0.51], [10.83, 9.95, 13.89], [12.34, 14.24, 5.73], [9.38, 13.16, 11.41], [0.94, 12.15, 3.58], [4.94, 7.59, 13.11], [1.47, 14.48, 1.47], [6.38, 9.02, 8.72], [3.68, 5.41, 1.57], [12.39, 6.66, 14.23], [10.54, 2.21, 3.47], [6.33, 14.17, 8.46], [7.88, 2.77, 7.86], [12.02, 14.44, 10.05], [9.0, 6.7, 9.04], [14.2, 3.11, 0.15], [11.95, 5.61, 3.12], [7.01, 10.19, 5.2], [2.62, 4.78, 5.66], [0.58, 1.19, 7.0], [5.75, 0.06, 14.29], [8.51, 11.62, 1.78], [5.29, 12.53, 11.63], [13.07, 8.34, 10.64], [9.5, 3.53, 11.17], [3.89, 9.17, 1.86], [5.67, 6.04, 10.2], [0.71, 6.31, 8.22], [7.56, 0.59, 2.85], [6.47, 4.66, 13.45], [4.9, 2.02, 6.37], [13.74, 11.76, 11.99], [10.38, 8.87, 2.57], [0.82, 7.78, 4.32], [4.29, 3.12, 8.47], [2.6, 11.8, 13.12], [9.94, 3.25, 0.21], [0.34, 11.77, 5.97]], "Se": [[8.47, 2.9, 2.45], [0.3, 5.21, 5.99], [12.54, 11.9, 6.07], [11.39, 4.01, 4.79], [6.37, 3.4, 9.61], [5.17, 14.25, 6.36], [0.55, 10.74, 13.63], [8.56, 9.81, 0.14], [10.51, 0.89, 11.57], [1.35, 2.3, 1.91], [10.75, 12.57, 9.44], [6.89, 3.18, 5.72], [3.65, 5.3, 7.77], [14.17, 0.74, 4.76], [4.36, 5.1, 12.49], [8.5, 0.54, 8.29], [1.35, 4.14, 13.21], [6.87, 6.59, 7.93], [3.06, 11.82, 10.84], [2.83, 13.56, 3.19], [0.17, 7.3, 11.95], [3.09, 2.53, 4.91], [13.8, 10.51, 9.96], [10.47, 11.36, 3.02]], "Te": [[6.87, 11.88, 9.5], [2.63, 2.04, 10.14], [9.89, 0.07, 4.8], [2.64, 7.44, 0.13], [14.12, 5.46, 1.66], [4.99, 1.28, 2.02], [13.84, 13.19, 1.86], [12.7, 9.17, 0.89], [10.71, 8.38, 11.8], [12.59, 6.87, 8.57], [2.44, 14.43, 13.63], [7.27, 2.18, 13.26], [0.3, 3.79, 9.42], [3.63, 6.65, 4.05], [11.9, 4.12, 12.46], [1.32, 9.82, 2.46], [8.03, 6.18, 11.79], [1.44, 13.31, 7.69], [4.87, 9.77, 6.55], [4.2, 8.34, 10.43], [4.65, 10.91, 14.46], [0.98, 9.31, 6.58], [8.8, 11.6, 6.45], [7.99, 7.94, 4.29], [10.16, 5.91, 1.23], [12.17, 7.82, 4.54], [6.3, 5.82, 1.21], [10.02, 4.17, 8.46], [6.29, 11.66, 3.16], [8.46, 13.95, 0.55], [11.89, 1.73, 1.35], [12.45, 1.24, 7.87], [5.2, 0.46, 10.64], [11.5, 12.39, 13.3], [14.28, 14.22, 11.39], [9.92, 9.43, 7.71]]}}, "density": {"method": "The volume that VASP's r²SCAN+rVV10 gave after the learned potential's quench.", "known_error": "It was about 4% under the measured density in 32 chalcogenide glasses and films.", "g_per_cm3": 5.02}, "thermal_conductivity": {"method": "Calculated by the harmonic theory of Allen and Feldman, in r²SCAN+rVV10 without spin, by our plane-wave PAW DFT code. That relaxed the cell's atoms again at its volume, to 0.003 eV/Å, and found its force constants by perturbation theory, at 300 eV and Γ. They were interpolated to 4×4×4 wavevectors, with the long-ranged forces of the Born charges. A mode's diffusivity sums its couplings to the others by the heat flux, and we gave that sum's delta function a Gaussian's standard deviation of 0.34 meV, which is four spacings of the lower half of the modes. The modes have Bose–Einstein statistics, and the structure is frozen at every temperature. Anharmonicity, the long free paths of sound waves, any electrons' heat and a film's interfaces are left out.", "known_error": "It usually reads low, and it failed its check on changes. For about 35 chalcogenide glasses and films at room temperature, it gave a median of about 0.75 of the measured value, and 0.6 to 1.15 for eight in ten. Most bulk selenides read about 0.7, as did Ge₂Sb₂Te₅, the best-measured film, while one laboratory's films and two Te-rich glasses mostly read high. It followed the changes among bulk Ge–Ga–Se glasses, but among like tellurides it did worse than assuming none. Other temperatures are unchecked, and many such glasses soften or crystallise below 600 K.", "at_300_k_w_per_m_k": 0.152, "along_x_y_and_z_at_300_k_w_per_m_k": [0.136, 0.175, 0.146], "by_temperature_w_per_m_k": {"100 K": 0.141, "150 K": 0.148, "200 K": 0.15, "250 K": 0.152, "300 K": 0.152, "400 K": 0.153, "500 K": 0.153, "600 K": 0.154}}, "dielectric_response": {"method": "Perturbation theory in r²SCAN+rVV10 by our DFT code, on one shifted k-point, with the ions' part from the harmonic modes at Γ. One soft mode can dominate that part in a cell.", "known_error": "These weren't checked against measurements, and defect levels in a quenched cell's gap can inflate them. In 99 chalcogenide cells the electronic constant was a median 6% above that of a method in VASP, and the static one 9%. In this cell, the program warned that the k-points may be too few for this response.", "electronic_dielectric_constant": 14.9, "static_dielectric_constant": 26.6, "mean_born_charges_e": {"Ge": 2.32, "Se": -1.78, "Te": -1.39}}, "run_times": ["r²SCAN+rVV10 relaxation, perturbation theory with a field and Allen–Feldman sums in our DFT code (100 atoms): 1,076 s on 16 vCPUs (AMD EPYC)."]}